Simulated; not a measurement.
{"formula": "NaBiWO4(SO4)", "space_group": "I-4", "property": "spin–orbit splittings at the band edges", "method": {"name": "r²SCAN with spin–orbit coupling", "program": "dft", "known_error": "In our tests on 11 semiconductors with no atom heavier than tellurium, r²SCAN's split-off energies were typically 5% under the measured ones (in Carrier and Wei, arXiv:cond-mat/0403409), while its gaps are usually too narrow, and its spin splittings have had only one test against measurement (Sakano et al., arXiv:1205.3005)."}, "notes": ["The bands, and so the gap, were made self-consistent with spin–orbit coupling, with no atom moved.", "Coordinates of k are in the reciprocal axes of the conventional cell.", "The remaining notes are on the crystal's structure and ground state.", "With spin–orbit coupling a gap in r²SCAN is usually too narrow, so it needn't be nearer the real one than the gap without."], "structure": {"cell": {"a": 5.109, "c": 11.637}, "sites": [["Na", "2a", 0, 0, 0], ["Bi", "2c", 0, 0.5, 0.25], ["W", "2b", 0, 0, 0.5], ["S", "2d", 0, 0.5, 0.75], ["O", "8g", 0.1296, 0.2624, 0.4165], ["O", "8g", 0.133, 0.7001, 0.8224]], "relaxed_in": "r²SCAN", "starting_structure": "a calculated one from the Open Quantum Materials Database"}, "values": {"r²SCAN_gap_without_the_coupling_eV": 4.32, "r²SCAN_gap_with_the_coupling_eV": 3.35, "valence_top_at": "zone-boundary point k = (0.5, 0, 0.5)", "conduction_bottom_at": "near k = (0.39, 0.14, 0)", "valence_spin_splitting_meV": 0, "valence_spin_splitting_coefficient_α_eV_Å": 0.09, "conduction_spin_splitting_meV": 400}, "ground_state": {"method": "r²SCAN", "program": "dft", "energy_above_hull_meV_per_atom": 20, "magnetic_order": "none"}, "notes_on_the_results": {"notes": ["Without the coupling, neither edge is a threefold level that lies clear of the other bands, so no split-off energy is given.", "Spins at the valence edge: the band's two branches lie within 1 meV of each other. Near the zone-boundary point k = (0.5, 0, 0.5) they part by 2αk, with a linear coefficient α of 0.09 eV Å roughly along [1 −3 0], 0.07 roughly along [3 1 −1], and next to nothing at right angles to both. The spins mix Rashba's pattern with a radial one. Their component along any one axis makes up at most 65% of their squared length, with each direction of k weighted by its splitting squared. The points that are equivalent to it, or nearly, have other axes, and over them all the share is 49%. Rashba's pattern makes up 24% of the spins' squared length, with the same weights.", "Spins at the conduction edge: the band's two branches lie 398 meV apart. The edge is a valley away from the k-points at which time reversal makes them meet, so it has no linear coefficient. Of such points the band comes nearest to the edge at the zone-boundary point k = (0.5, 0, 0.5), 155 meV higher, near which its branches part by 2αk, with α of 0.96 eV Å roughly along [1 −1 0], 0.59 roughly along [2 3 3], and next to nothing at right angles to both.", "The remaining notes are on the crystal's structure and ground state.", "Without spin–orbit coupling, a wide gap in r²SCAN of an oxide of Bi is typically within about 10% of the measured edge of absorption."]}, "run_times": {"this_property": ["r²SCAN+SOC single point with band energies (12 atoms, 75 k-points, with a search for the band edges over many further k-points): 33 s on 16 vCPUs (Intel Xeon)."]}}